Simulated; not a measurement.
{"formula": "RbCeRhS3", "space_group": "P2_1/m", "property": "electric field gradients and quadrupole couplings", "method": {"name": "r²SCAN+rVV10", "program": "dft", "known_error": "In our tests on 74 crystals, none a known magnet or with a U, 83 quadrupole couplings lay typically 10% from the measured ones, but small ones can be far off, and in four salts with nearly degenerate d orbitals Fe's Mössbauer splittings were mostly 1.6 to 3 times too large."}, "notes": ["The gradients are for atoms at rest. Vzz is the tensor's principal value of largest size. A coupling is the size of eQVzz/h, for the isotope's tabulated quadrupole moment Q (Stone, IAEA, INDC(NDS)-0833, 2021). A site's number counts its element's sites in the structure's order.", "Spin–orbit coupling is left out, which can move the gradients at and beside Ce. In our tests it moved some heavy elements' by next to nothing, and Bi's in Bi₂Se₃ by over half.", "The gradients are those of the magnetic state, whose order, uneven filling of the orbitals or slight distortion can give a site a gradient or an asymmetry that the structure's symmetry forbids. Where it makes a site's atoms differ, the largest is given. An NQR line leaves out the hyperfine field of that order, which would split it.", "The remaining notes are on the crystal's structure and ground state.", "r²SCAN leaves the 4f electron of trivalent Ce at the Fermi level, which can make an insulator a metal. A partly filled 4f shell has several states in r²SCAN, and a calculation can end in one that is up to 0.1 eV per atom above the lowest."], "caution": "Some of these results are doubtful; see the notes after them.", "values": {"sites": {"Rb": {"Vzz_1e21_V_per_m2": -3.29, "asymmetry": 0.24, "Vzz_axis": "at 38° to its shortest bond (to S)", "isotope": "87Rb", "quadrupole_coupling_size_MHz": 10.6, "highest_NQR_line_MHz": 5.37}, "Ce": {"Vzz_1e21_V_per_m2": null}, "Rh": {"Vzz_1e21_V_per_m2": -6.48, "asymmetry": 0.79}, "S1": {"Vzz_1e21_V_per_m2": 8.51, "asymmetry": 0.04, "isotope": "33S", "quadrupole_coupling_size_MHz": 14.3, "highest_NQR_line_MHz": 7.14}, "S2": {"Vzz_1e21_V_per_m2": -0.64, "asymmetry": 0.36, "isotope": "33S", "quadrupole_coupling_size_MHz": 1.07, "highest_NQR_line_MHz": 0.548}, "S3": {"Vzz_1e21_V_per_m2": -8.54, "asymmetry": 0.3, "isotope": "33S", "quadrupole_coupling_size_MHz": 14.3, "highest_NQR_line_MHz": 7.28}}}, "structure": {"cell": {"a": 8.954, "b": 4.024, "c": 9.261, "beta": 107.49}, "sites": [["Rb", "2e", 0.1967, 0.25, 0.235], ["Ce", "2e", 0.6772, 0.25, 0.1607], ["Rh", "2e", 0.0842, 0.25, 0.5866], ["S", "2e", 0.1237, 0.25, 0.8556], ["S", "2e", 0.5418, 0.25, 0.8457], ["S", "2e", 0.8121, 0.25, 0.4688]], "relaxed_in": "r²SCAN+rVV10", "starting_structure": "a calculated one from the Alexandria database"}, "ground_state": {"method": "r²SCAN+rVV10", "program": "dft", "energy_above_hull_meV_per_atom": 145, "magnetic_order": "antiferromagnetic"}, "notes_on_the_results": {"notes": ["In 10²¹ V/m², Vzz comes out as +8.67 (asymmetry 0.03) at Ce. That isn't given as a value, since the f shell may be partly filled, and this calculation can't be relied on for which of its orbitals are filled.", "At Rh, S1, S2 and S3, a coarser mesh of k-points may change the gradient by up to a quarter, or by 0.04 × 10²¹ V/m² where it is small.", "The remaining notes are on the crystal's structure and ground state.", "DFT often gives a metal weak moments that the real one lacks, so this one's may not be real."]}, "run_times": {"this_property": ["r²SCAN+rVV10 single point with electric field gradients, 2 runs (24 atoms, spin-polarised): 10 min (144 k-points) and 19 min (288 k-points) on 16 vCPUs (Intel Xeon)."]}}